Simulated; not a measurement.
{"formula": "SrCuZn2Al", "space_group": "Imm2", "property": "relaxed structure and formation energy", "method": {"name": "r²SCAN", "program": "dft", "known_error": "On alloys and other crystals with few anions or none in our tests, it missed measured formation enthalpies by 0.05 eV per atom and volumes by 1.5% on average. Its competing phases and elements may have used any of our builds. Put on one zero, their energies agreed within 0.13 meV per atom in nine of ten, but about one magnetic run in fifty ended in another state."}, "notes": ["A learned potential took the relaxation's first steps, and DFT finished it. No distortion of lower symmetry was looked for, except any that an order of spins or orbitals brings, so the crystal may be unstable against one.", "The hull is built from a list of measured and predicted phases of these elements, in the same method. Most of those were relaxed by a learned potential and then loosely by DFT, which in a few left the potential's cell as it was.", "In our tests the cohesive energies of 22 transition metals missed by 0.4 eV per atom on average, and a compound carries its elements' errors in proportion.", "The states at the Fermi level are averaged over about 0.1 eV.", "A label such as Zn1 counts that element's sites, in the structure's order.", "The formation energy is relative to fcc Sr (ferromagnetic in r²SCAN, unlike the real metal; the moments lower that metal by about 8 meV per Sr atom), fcc Cu, hcp Zn and fcc Al.", "Our list of phases has no other structure of this formula, so none was compared."], "values": {"formation_energy_eV_per_atom": -0.224, "energy_above_hull_meV_per_atom": 71, "cohesive_energy_eV_per_atom": 2.67, "band_gap_eV": 0.0, "states_at_fermi_level_per_eV_per_atom": 0.51, "unenhanced_sommerfeld_coefficient_mJ_per_K2_per_mol_of_atoms": 1.2, "density_g_per_cm3": 5.24, "volume_Å3_per_atom": 19.59, "magnetic_order": "none", "dimensions_of_bonding": 3, "is_polar": true, "nearest_neighbours_Å": {"Cu–Al": 2.49, "Cu–Zn": 2.51, "Sr–Zn": 3.26}, "neighbours": {"Sr": "8 Zn (4 at 3.26, 2 at 3.39 and 2 at 3.48 Å), 4 Cu at 3.30 Å and 4 Al (2 at 3.40 and 2 at 3.47 Å)", "Cu": "2 Al at 2.49 Å, 3 Zn (2 at 2.51 and 1 at 2.57 Å) and 4 Sr at 3.30 Å", "Zn1": "1 Cu at 2.57 Å, 2 Zn at 2.60 Å, 2 Al at 2.62 Å and 4 Sr at 3.26 Å", "Zn2": "2 Cu at 2.51 Å, 2 Zn at 2.60 Å, 4 Al at 3.02 Å and 4 Sr (2 at 3.39 and 2 at 3.48 Å) [distorted cuboctahedron]", "Al": "2 Cu at 2.49 Å, 6 Zn (2 at 2.62 and 4 at 3.02 Å) and 4 Sr (2 at 3.40 and 2 at 3.47 Å) [distorted cuboctahedron]"}, "lowest_mixture_of_other_formulas": [{"formula": "SrZn2", "space_group": "Imma", "share_of_atoms": 0.414, "formation_energy_eV_per_atom": -0.246, "structure_is_from": "the Materials Project"}, {"formula": "SrCu7Al6", "space_group": "Cmcm", "share_of_atoms": 0.4, "formation_energy_eV_per_atom": -0.351, "structure_is_by_analogy": true}, {"formula": "SrZn5", "space_group": "Pnma", "share_of_atoms": 0.114, "formation_energy_eV_per_atom": -0.26, "structure_is_from": "the Materials Project"}, {"formula": "SrZn2Al2", "space_group": "I4/mmm", "share_of_atoms": 0.071, "formation_energy_eV_per_atom": -0.329, "structure_is_by_analogy": true}], "energy_above_that_mixture_meV_per_atom": 71}, "structure": {"cell": {"a": 4.246, "b": 4.282, "c": 10.776}, "sites": [["Sr", "2a", 0, 0, 0], ["Cu", "2a", 0, 0, 0.3763], ["Zn", "2a", 0, 0, 0.6146], ["Zn", "2b", 0, 0.5, 0.2544], ["Al", "2b", 0, 0.5, 0.7551]], "relaxed_in": "r²SCAN", "before_relaxation": {"source": "a calculated one from the Alexandria database", "space_group": "Imm2", "cell": {"a": 4.178, "b": 4.315, "c": 11.156}, "sites": [["Sr", "2a", 0, 0, 0], ["Cu", "2a", 0, 0, 0.381], ["Zn", "2a", 0, 0, 0.6131], ["Zn", "2b", 0, 0.5, 0.2574], ["Al", "2b", 0, 0.5, 0.7553]]}}, "notes_on_the_results": {"notes": ["No lower state came from starting with parallel spins."]}, "run_times": {"relaxation_and_ground_state": ["The learned potential PET-MAD, first guess at the structure, which DFT may not use (5 atoms): 11 s on 4 vCPUs (Intel Xeon).", "r²SCAN single point, 5 runs (5 atoms): from 9 s (320 k-points, light settings) to 20 s (864 k-points) on 4 vCPUs (AMD EPYC), summing to 61 s.", "r²SCAN relaxation (5 atoms, 432 k-points, 5 steps): 20 s on 4 vCPUs (AMD EPYC).", "r²SCAN single point with band energies (5 atoms, 480 k-points, bands at 331 k-points): 20 s on 4 vCPUs (AMD EPYC).", "Together these used 7.5 vCPU-minutes."]}}